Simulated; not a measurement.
{"formula": "AlSb", "space_group": "F-43m", "property": "relaxed structure and ground state", "method": {"name": "AM05", "program": "VASP 6.6.1", "in_general": "The crystal is relaxed with density functional theory in VASP, a plane-wave PAW code, using AM05, a GGA functional, with spin. DFT starts from a learned potential's guess (PET-MAD or PET-OMat) where that lies near the starting structure, and from the starting structure too where the guess goes far. A few collinear magnetic orders are tried wherever a moment survives, and the relaxation keeps the starting symmetry unless such an order lowers it. All this is at 0 K, for perfectly ordered crystals, without zero-point energy, spin–orbit coupling, a Hubbard U or long-range dispersion forces. VASP gives the energies, forces and stresses, and our own optimiser moves the atoms and the cell, with the stress corrected for the finite cutoff."}, "structure": {"cell": {"a": 6.172}, "sites": [["Al", "4a", 0, 0, 0], ["Sb", "4c", 0.25, 0.25, 0.25]], "relaxed_in": "AM05", "starting_structure": "a measured one from the Crystallography Open Database", "before_relaxation": {"space_group": "F-43m", "cell": {"a": 6.126}, "sites": [["Al", "4a", 0, 0, 0], ["Sb", "4c", 0.25, 0.25, 0.25]]}}, "values": {"volume_Å3_per_atom": 29.39, "density_g_per_cm3": 4.2, "formation_energy_eV_per_atom": -0.087, "band_gap_eV": 1.23, "least_direct_gap_eV": 1.46, "magnetic_order": "none"}, "measured": ["Measured at an unlisted temperature: a = 6.135 Å (Wyckoff, Crystal Structures, volume 1, 1963; COD 9008832). The relaxed volume is 1.8% larger.", "The calculation began from the structure of COD 1010152 (Owen and Preston, Proceedings of the Physical Society of London, 1923, doi:10.1088/1478-7814/36/1/339)."], "notes_on_the_results": {"notes": ["Relaxed AlSb: space group F-43m, 2 atoms in the primitive cell, 29.39 Å³ per atom, 4.20 g/cm³", "Neighbours: Al has 4 Sb at 2.67 Å [tetrahedron]. Sb has 4 Al at 2.67 Å [tetrahedron].", "Formation energy: −0.087 eV per atom, from fcc Al (space group Fm-3m) and rhombohedral Sb (space group R-3m).", "Magnetism: no moments survive from a start with parallel spins.", "Band gap (AM05): 1.23 eV, indirect, from Γ to a point near k = (0.86, 0, 0). The least direct gap is 1.46 eV, at Γ. Here k is in the reciprocal axes of the conventional cell."]}, "run_times": {"this_calculation": ["VASP, AM05 single point, 2 runs (2 atoms): 11 s (7×7×7 k-mesh) and 35 s (5×5×5 k-mesh, spin-polarised, light settings) on 16 vCPUs.", "The learned potential PET-OMat, finite-difference Hessian to precondition DFT's relaxation (2 atoms): 9 s on 4 vCPUs (AMD EPYC).", "VASP, AM05 relaxation (2 atoms, 5×5×5 k-mesh, 3 steps): 22 s on 16 vCPUs (AMD EPYC).", "VASP, AM05 single point with band energies (2 atoms, 6×6×6 k-mesh, bands at 80 k-points): 25 s on 16 vCPUs (AMD EPYC).", "Together these used 25 vCPU-minutes."]}}